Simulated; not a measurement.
{"formula": "IrGe4", "space_group": "Ccce", "property": "optical response and colour of a metal", "method": {"name": "r²SCAN", "program": "dft", "known_error": "In our tests on 21 metals, its reflectance near 633 nm missed the measured one by 4 percentage points in the median, but by 19 to 28 in copper, TiN and AuAl₂, and in an earlier test by 38 in VN."}, "notes": ["The spectrum is that of independent particles, without local fields or spin–orbit coupling. The free electrons' damping isn't calculated, but taken as 0.1 eV. The transitions between bands are smeared by 0.1 eV, and their lifetimes, which would smooth peaks and dips, are left out.", "A reflectance is a flat surface's at normal incidence, and the colour is that of its mirror reflection in daylight. They and ε are means over polarisations. The film is free-standing and has that mean ε, and the sunlight is AM1.5G. The sphere is far smaller than the wavelength, and a value for a range is a mean over photon energy. The dip is the lowest clear local minimum from 390 to 750 nm, and its place is only rough.", "The lowest plasmon is taken as the first energy at which ε₁ rises through zero with an ε₂ under 2, or under 5 if that zero is sharp. The strongest peak of energy loss can lie far higher. Over 8 eV ε₁ often grazes zero, so the plasmon can be many eV wide, and another zero could have counted. Its energy hasn't been tested against measurement."], "caution": "The crystal's structure or ground state is in some doubt; see the notes after the results.", "structure": {"origin_choice": 2, "cell": {"a": 6.006, "b": 9.626, "c": 5.993}, "sites": [["Ir", "4a", 0, 0.25, 0.25], ["Ge", "16i", 0.1592, 0.1253, 0.5968]], "relaxed_in": "r²SCAN", "starting_structure": "a guess, made by putting other elements into a known structure and scaling its cell"}, "values": {"unscreened_plasma_energy_of_free_electrons_eV": 4.13, "least_unscreened_plasma_energy_over_polarisations_eV": 2.93, "polarisation_of_plasmon_and_onset": "along b", "lowest_plasmon_eV": 18.35, "interband_onset_eV": null, "reflectance_percent": {"450 nm": 51, "550 nm": 51, "633 nm": 53, "650 nm": 54}, "permittivity_at_633_nm": {"ε1": 7.7, "ε2": 23}, "dip_in_reflectance": {"wavelength_nm": 440, "reflectance_percent": 51}, "interband_ε2": {"0.5 eV": 42, "0.75 eV": 27, "1 eV": 23, "1.25 eV": 22, "1.5 eV": 26, "2 eV": 23, "3 eV": 23, "5 eV": 14}, "colour_CIELAB": {"L*": 77, "a*": 1, "b*": 0, "C*": 1}, "sunlight_absorbed_by_an_opaque_piece_percent": 44, "daylight_through_a_10_nm_film_percent": 20, "width_of_hyperbolic_range_eV": 0.0, "absorption_of_a_small_sphere_in_water_um2_per_um3": {"400 to 700 nm": 9.5, "700 to 1350 nm": 4.1}, "mean_interband_ε2_from_800_to_2500_nm": 26}, "ground_state": {"method": "r²SCAN", "program": "dft", "energy_above_hull_meV_per_atom": 139, "magnetic_order": "none"}, "notes_on_the_results": {"notes": ["The DFT code found the electrons' ground state again for the spectrum, with its own PAW datasets, at the structure that an earlier build had relaxed. The spectrum's ε₁ includes, at each photon energy, the part from the empty bands above those that are summed, and from the atoms' cores where their datasets allow that.", "The free electrons' plasma energy is 4.13 eV (3.9 along a, 5.3 along b and 2.9 along c). The plasmon is given for light polarised along b, where the crystal conducts best. That polarisation's ε₁ first rises through zero at 1.28 eV, but with an ε₂ of 26 that is too damped to count as a plasmon. The lowest zero that is sharp, or has little loss, is the plasmon at 18.35 eV.", "For light polarised along b, the ε₂ of the transitions between bands is already over 1 at 0.3 eV, the lowest energy that is looked at, so no onset is given. A clear window, in which it stays under 1 just above the plasmon, is looked for only where the plasmon lies under 5 eV.", "At 633 nm, by axis, ε is 14 + 29i along a, −0.64 + 20i along b and 9.6 + 20i along c. Depending on the polarisation, it reflects 55% along a, 54% along b and 49% along c, a contrast of 6 points.", "The absorption of a small sphere of it in water has no strong, clear peak between 0.5 and 5 eV, but rises to 37 μm² per μm³ by 5 eV. The sphere's plasmon needs ε₁ near −3.5 and a small ε₂.", "From 0.53 eV to 1.28 eV, ε₁ is negative for one polarisation and positive for another, and that is the widest of several such stretches. But to count as hyperbolic it has to be larger in size than ε₂ in both, and no such range is 0.05 eV wide. Within that stretch it comes nearest at 0.99 eV, where ε is 11 + 23i along a, −17 + 29i along b and 14 + 23i along c.", "The remaining notes are on the crystal's structure and ground state.", "Another structure of this formula, one from the Materials Project in space group P3_121, lies 101 meV per atom below the crystal."]}, "run_times": {"this_property": ["r²SCAN single point with independent-particle optics (10 atoms, 384 k-points, 63 empty bands, k·p interpolation between the k-points): 2.0 min on 16 vCPUs (Intel Xeon)."]}}